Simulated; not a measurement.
{"material": "amorphous W₅₈Ta₃₇Y₅", "nominal_atomic_percent": {"Ta": 37.0, "W": 58.0, "Y": 5.0}, "how_its_cells_were_made": "The learned potential PET-MAD-S 1.6 cooled 6 melts of about 100 atoms (starting temperature 3000 to 3500 K) at 25 to 210 K/ps, with its pressure corrected to DFT's, to 45% of their starting temperature, and then to 300 K in a few ps. VASP, in r²SCAN at one k-point, without spin, then relaxed each glass's atoms and volume at 0 K. So fast a quench leaves more disorder than a real glass has, and the composition may really crystallise or unmix.", "cell": "Number 3 of 6. One cell's values scatter about the glass's.", "atoms_in_the_cell": {"Ta": 37, "W": 58, "Y": 5}, "structure": {"method": "A learned potential's quench, relaxed in r²SCAN by VASP.", "cubic_cell_side_angstrom": 12.156, "positions_angstrom": {"Ta": [[0.48, 11.93, 9.81], [11.97, 8.59, 1.92], [12.03, 5.58, 1.8], [5.41, 7.45, 0.05], [2.9, 10.81, 5.56], [2.89, 8.42, 8.36], [11.84, 2.11, 5.74], [6.97, 0.79, 11.37], [7.62, 7.84, 6.95], [11.86, 4.27, 8.02], [3.07, 11.4, 9.14], [10.35, 11.24, 8.17], [9.44, 3.32, 10.32], [5.23, 9.8, 6.95], [10.2, 8.84, 6.16], [8.2, 7.81, 11.6], [9.68, 9.32, 3.62], [4.52, 3.89, 7.88], [9.0, 3.48, 7.5], [1.89, 10.86, 0.28], [6.51, 1.74, 7.19], [11.13, 10.45, 11.59], [6.36, 8.58, 9.45], [6.85, 4.91, 6.12], [11.04, 6.8, 4.18], [5.0, 6.84, 7.44], [8.41, 10.67, 10.31], [6.97, 8.62, 2.33], [2.95, 4.08, 3.01], [11.2, 7.52, 11.62], [3.84, 5.46, 5.24], [4.29, 6.91, 2.71], [4.94, 2.87, 5.21], [1.49, 3.6, 0.53], [8.36, 6.78, 4.38], [10.41, 1.62, 3.23], [5.73, 0.06, 4.96]], "W": [[6.46, 10.14, 11.97], [9.77, 5.79, 9.61], [10.98, 1.62, 8.22], [2.19, 3.93, 9.79], [4.65, 1.62, 9.62], [2.27, 9.37, 2.95], [3.9, 0.87, 7.0], [9.22, 0.21, 0.96], [2.87, 1.41, 4.46], [9.56, 4.56, 2.74], [6.4, 11.37, 2.21], [9.97, 3.96, 5.09], [4.84, 9.62, 3.97], [7.72, 2.62, 4.53], [2.61, 1.48, 1.66], [5.84, 7.38, 4.88], [3.02, 8.05, 5.54], [8.98, 0.98, 6.06], [11.95, 4.97, 11.06], [8.26, 0.98, 8.9], [5.76, 11.35, 9.38], [2.42, 1.38, 11.14], [10.83, 3.0, 0.72], [8.46, 12.07, 3.52], [4.4, 12.08, 12.01], [4.33, 9.51, 1.28], [11.2, 11.16, 2.37], [9.49, 5.29, 0.15], [1.01, 9.18, 10.11], [0.54, 4.94, 5.1], [0.43, 6.74, 9.13], [1.61, 6.89, 3.62], [10.79, 11.48, 5.32], [3.96, 9.41, 10.73], [7.05, 5.44, 11.18], [7.46, 9.86, 4.97], [7.29, 5.78, 8.67], [6.72, 3.26, 9.58], [7.81, 10.67, 7.5], [0.94, 0.08, 3.59], [7.14, 5.9, 1.66], [9.95, 6.09, 6.93], [0.45, 7.23, 6.52], [9.56, 7.24, 1.83], [9.16, 9.78, 1.05], [0.04, 2.48, 10.45], [0.33, 9.46, 4.69], [0.6, 9.71, 7.55], [2.29, 3.38, 6.16], [2.35, 5.71, 7.55], [0.95, 0.03, 6.71], [1.79, 1.93, 8.33], [0.12, 0.83, 0.69], [10.15, 0.74, 10.75], [0.51, 2.96, 3.17], [3.69, 11.64, 2.76], [5.99, 4.48, 3.41], [5.23, 1.71, 2.68]], "Y": [[2.15, 7.15, 0.27], [7.75, 2.83, 1.23], [4.13, 6.0, 10.11], [4.68, 3.57, 0.22], [10.0, 8.5, 8.99]]}}, "density": {"method": "The volume that VASP's r²SCAN gave after the learned potential's quench.", "known_error": "Against 31 measured amorphous metals it was 3% high on average, and its root-mean-square error in a change was 9%.", "g_per_cm3": 16.5}, "resistivity": {"method": "Calculated by the Kubo–Greenwood formula, in r²SCAN without spin, by our plane-wave PAW DFT code, at 500 eV on a shifted 3×3×3 mesh. The formula's delta function is broadened to a half-width of 0.1 eV at 1/e of its height. The conductivity is averaged over the axes. The structure is VASP's relaxed one, with no thermal motion, so the temperature enters only by the Fermi function. Spin–orbit coupling, localisation beyond the cell, and a real sample's impurities, voids and surfaces are left out.", "known_error": "It narrowly missed our bar on 93 measured amorphous metals with under 40% of Mn, Fe and Co. It was about 10% low on average, and the root-mean-square error of the logarithm was 26% (32% among films), against 53% for one constant. By a split made afterwards, the 71 that are based on transition metals give 21% against 28%, with 83% of clearly different pairs in the right order, where our bar is 85%. All ten that measure over 300 µΩ cm came out at 0.4 to 0.7 of that. Only one of the 93 held nitrogen, and none was a boride or phosphide of an early transition metal.", "at_300_k_microohm_cm": 153.0, "at_other_broadenings_microohm_cm": {"0.05 eV": 148.0, "0.2 eV": 150.0, "0.4 eV": 143.0}, "notes_on_the_results": {"cautions": ["Among the checked alloys that were calculated at 100 to 200 µΩ cm, one constant did as well as this method (22%), so a small difference from another such alloy may not be real."]}}, "density_of_states": {"method": "Our sums over the same levels, in r²SCAN without spin, by our plane-wave PAW DFT code, each broadened by exp(−x²/s²) with s = 0.15 eV, and counting both spins.", "known_error": "It wasn't checked against measurements. A measured Sommerfeld coefficient is larger than the bare one, by the electrons' coupling to vibrations and spins.", "at_the_fermi_level_per_ev_and_atom": 0.76}, "run_times": ["r²SCAN ground state and Kubo–Greenwood sums in our DFT code (100 atoms): 433 s on 16 vCPUs (AMD EPYC)."]}